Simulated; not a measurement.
{"formula": "Sr2Mg6RhIr", "space_group": "Fm-3m", "property": "orbital make-up of the electronic states", "method": {"name": "r²SCAN, with Löwdin's projections of the states", "program": "our DFT code", "known_error": "In our tests on 61 crystals, our DFT code and VASP agreed within 0.05 eV on a centre and 1 point on a share nine times in ten, but another choice of orbitals often changes a share by 10 to 60% of itself, and typically moves a centre by 0.1 eV, or by 0.3 for an early metal's d and 0.7 for a metal's p."}, "notes": ["Our DFT code projects the states on free atoms' orbitals, made orthogonal by Löwdin's method, and our own script averages over energy, so counts and shares are approximate.", "A shell's centre is the mean energy of the middle 80% of its filled states, over all its element's atoms, and its marks are the means around their 10% and 90% points. Its count includes its share of the bonds, so a formally empty shell has one too.", "Energies are from the Fermi level, and states are counted down to −12 eV. A shell may have gaps between its marks, so its centre is a mean and needn't be a level. Weight in a distant band can pull a mark far out, and the centre too.", "Densities of states are of both spins, and are converged to about 5%, except beside narrow peaks and in dips. Those at the Fermi level are averaged over about 0.1 eV, so beside a steep edge they take in its tail.", "The empty d shell of Sr is projected on for the shares, and not for the counts.", "The d shell of Sr is wide enough to take in part of the neighbours' states, so its weight at the Fermi level can be too high.", "These states are calculated without spin–orbit coupling, which would split Ir 5d."], "caution": "Some of these results are doubtful; see the notes after them.", "values": {"filled_shells": {"Rh 4d": {"electrons_per_atom": 9.2, "centre_eV": -2.32, "lower_mark_eV": -2.9, "upper_mark_eV": -1.8}, "Ir 5d": {"electrons_per_atom": 8.9, "centre_eV": -2.35, "lower_mark_eV": -3.0, "upper_mark_eV": -1.8}}, "states_at_the_fermi_level_per_eV_per_atom": 0.46, "mean_states_per_eV_per_atom_in_ranges_from_the_fermi_level": {"−1.5 to 0 eV": 0.35, "−0.3 to 0 eV": 0.41, "0 to 0.3 eV": 0.4, "0 to 1.5 eV": 0.47}, "shares_at_the_fermi_level_percent": {"Sr 4d": 38, "Rh 4d": 3, "Ir 5d": 2, "the rest": 56}, "states_at_the_fermi_level_per_eV_per_atom_of_its_element": {"Sr 4d": 0.87, "Rh 4d": 0.14, "Ir 5d": 0.11}}, "structure": {"cell": {"a": 10.105}, "sites": [["Sr", "8c", 0.25, 0.25, 0.25], ["Mg", "24e", 0.2492, 0, 0], ["Rh", "4a", 0, 0, 0], ["Ir", "4b", 0.5, 0.5, 0.5]], "relaxed_in": "r²SCAN", "starting_structure": "a calculated one from the Alexandria database"}, "ground_state": {"method": "r²SCAN", "program": "our DFT code", "energy_above_hull_meV_per_atom": 36, "magnetic_order": "none"}, "notes_on_the_results": {"notes": ["Within 1.5 eV of the Fermi level the density of states, per eV and atom and averaged over about 0.1 eV, is highest (0.85) at +0.75 eV. It stays above half of that from +0.38 to +0.93 eV. Within 1.5 eV of the Fermi level it is lowest (0.096) at −1.15 eV.", "The rest of the states lies in shells that aren't named, such as most elements' outer s, or in no orbital, as between the atoms. At the Fermi level it is so large that the named shells are a poor description. Most metals' empty p shells aren't projected on, so their neighbours' counts and shares take in part of that weight."]}, "run_times": {"this_property": ["Our DFT code, r²SCAN single point with density of states, 2 runs (10 atoms, 6×6×6 k-mesh, 11×11×11 k-mesh for the density of states): 32 to 33 s each on 4 vCPUs (AMD EPYC).", "Of these, the runs added for the analysis of the shells (methods run: r²SCAN) used 2.2 vCPU-minutes.", "Of these, the runs added for the analysis of the Fermi level (methods run: r²SCAN) used 2.1 vCPU-minutes.", "A calculation may also rest on runs that weren't added for it."]}}